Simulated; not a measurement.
{"formula": "Ca2In2O5", "space_group": "Ima2", "property": "spin–orbit splittings at the band edges", "method": {"name": "r²SCAN with spin–orbit coupling", "program": "dft", "known_error": "In our tests on 11 semiconductors with no atom heavier than tellurium, r²SCAN's split-off energies were typically 5% under the measured ones (in Carrier and Wei, arXiv:cond-mat/0403409), while its gaps are usually too narrow, and its spin splittings have had only one test against measurement (Sakano et al., arXiv:1205.3005)."}, "notes": ["The bands, and so the gap, were made self-consistent with spin–orbit coupling, with no atom moved.", "The remaining notes are on the crystal's structure and ground state.", "The gap of an oxide of Zn, Cd, In or tetravalent Sn in r²SCAN is often half the real one."], "caution": "The crystal's structure or ground state is in some doubt; see the notes after the results.", "structure": {"cell": {"a": 15.038, "b": 5.889, "c": 5.76}, "sites": [["Ca", "8c", 0.1103, 0.0164, 0], ["In", "4a", 0, 0, 0.4731], ["In", "4b", 0.25, 0.547, 0.0196], ["O", "4b", 0.25, 0.619, 0.38], ["O", "8c", 0.0335, 0.7392, 0.2292], ["O", "8c", 0.1395, 0.1138, 0.4017]], "relaxed_in": "r²SCAN", "starting_structure": "a guess, made by putting other elements into another crystal's structure, and relaxing or resizing it with learned potentials"}, "values": {"r²SCAN_gap_without_the_coupling_eV": 1.52, "r²SCAN_gap_with_the_coupling_eV": 1.52, "valence_top_at": "Γ", "conduction_bottom_at": "Γ", "valence_spin_splitting_meV": 0, "valence_spin_splitting_coefficient_α_eV_Å": "under 0.05", "conduction_spin_splitting_meV": 0, "conduction_spin_splitting_coefficient_α_eV_Å": "under 0.05"}, "ground_state": {"method": "r²SCAN", "program": "dft", "energy_above_hull_meV_per_atom": 101, "magnetic_order": "none"}, "notes_on_the_results": {"notes": ["Without the coupling, neither edge is a threefold level that lies clear of the other bands, so no split-off energy is given.", "Spins at the valence edge: the band's two branches lie within 1 meV of each other. Near Γ they have no splitting that is linear in k, or one with a coefficient under 0.05 eV Å.", "Spins at the conduction edge: the band's two branches lie within 1 meV of each other. Near Γ they have no splitting that is linear in k, or one with a coefficient under 0.05 eV Å.", "The remaining notes are on the crystal's structure and ground state.", "Another structure of this formula, one from the Materials Project in space group Pnma, lies 31 meV per atom below the crystal."]}, "run_times": {"this_property": ["r²SCAN+SOC single point with band energies (18 atoms, 32 k-points, with a search for the band edges): 4.9 min on 16 vCPUs (Intel Xeon)."]}}